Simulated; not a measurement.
{"formula": "CsEuI3", "space_group": "P4/mbm", "property": "magnetic ground state among collinear orders", "method": {"name": "r²SCAN+rVV10", "program": "dft", "known_error": "On compounds whose moments are Eu's in our tests, it told rightly whether a magnet has a net moment or is an antiferromagnet in 40 of 65, gave a net moment to 25 of the 51 antiferromagnets, and gave moments to all 6 that have no magnetic order. Its competing phases and elements may have used any of our builds. Put on one zero, their energies agreed within 0.13 meV per atom in nine of ten, but about one magnetic run in fifty ended in another state."}, "notes": ["The moments are spins alone, and a site's is that within a sphere whose radius is about 0.4 of its atom's shortest bond.", "The values with spin–orbit coupling rest on a further run, with no atom moved and the spins started along c. All the others leave it out.", "r²SCAN can make the volume of a compound of divalent Eu 5% too small.", "r²SCAN puts europium's filled 4f states too high, so the real gap may be much wider than r²SCAN's.", "With spin–orbit coupling a gap in r²SCAN+rVV10 is usually too narrow, so it needn't be nearer the real one than the gap without."], "caution": "Some of these results are doubtful; see the notes after them.", "structure": {"cell": {"a": 8.648, "c": 6.436}, "sites": [["Cs", "2c", 0, 0.5, 0.5], ["Eu", "2a", 0, 0, 0], ["I", "2b", 0, 0, 0.5], ["I", "4g", 0.1791, 0.6791, 0]], "relaxed_in": "r²SCAN+rVV10", "starting_structure": "a calculated one, made by putting other elements into a structure from the Materials Project or the Crystallography Open Database and relaxing it with the learned potential PET-OMat"}, "values": {"magnetic_order": "antiferromagnetic", "kind_of_order_is_decided_in_this_method": false, "net_moment_μB_per_formula_unit": 0.0, "site_moments_μB": {"Eu": [6.93, -6.93]}, "with_spin_orbit": {"sizes_of_spin_moments_μB": {"Eu": 6.9}}, "without_it_on_the_same_k_points": {"sizes_of_spin_moments_μB": {"Eu": 6.93}}, "list_of_orders": [{"order": "the ground state's order (spins opposed in none of the Eu–Eu pairs at 6.12 Å and all at 6.44 Å)", "energy_meV_per_magnetic_atom": -0.4}, {"order": "spins opposed in half of the Eu–Eu pairs at 6.12 Å and all at 6.44 Å", "energy_meV_per_magnetic_atom": -0.1}, {"order": "parallel spins", "energy_meV_per_magnetic_atom": 0}, {"order": "spins opposed in all of the Eu–Eu pairs at 6.12 Å and all at 6.44 Å", "energy_meV_per_magnetic_atom": 0.1}]}, "ground_state": {"method": "r²SCAN+rVV10", "program": "dft", "energy_above_hull_meV_per_atom": 23}, "notes_on_the_results": {"notes": ["By their coarse meshes of k-points, the list's energies can be several meV off.", "The lowest orders that were compared lie within 1 meV per magnetic atom of each other, so in this method the crystal would order only below about 10 K, if at all, unless other pairs of spins couple more strongly.", "The crystal lies 23 meV per atom above another structure of this formula, one built by analogy with a form of CsSrI₃, in space group Cmcm.", "The magnetic order is undecided, since the lowest states are too close to rank with confidence. One of them has a net moment of 7.0 μB per formula unit, and the values are for another. Spins are parallel out to 6.12 Å, and opposed in all of the Eu–Eu pairs at 6.44 Å and in none at 8.65 Å. The spins form alternating (001) layers, 6.4 Å apart. The pairs that I bridges at over 140° are Eu–I–Eu at 6.12 Å (148°), all parallel; and Eu–I–Eu at 6.44 Å (180°), all opposed. With its spins parallel, the net moment is 7.00 μB per formula unit, which counts the spin outside the spheres too.", "This is the lowest state found from six collinear starts. The list's distances and energies, per Eu, are from rougher runs with fewer k-points, on the structure relaxed from parallel spins. With the full k-points, and relaxed only where that promised a gain, this state lies 0.3 meV per Eu below parallel spins. Relaxing this order promised next to no gain, so its structure is the one to which the parallel start relaxed. The gap depends on the order: in r²SCAN+rVV10 and on the same k-points, another state, with a net moment of 7.0 μB per formula unit, has a gap that is 0.20 eV narrower. In the rougher runs, an opposed order at +0.1 meV per Eu has a gap in r²SCAN+rVV10 that is 0.27 eV wider than parallel spins'. The list leaves out further states, from +0.3 up.", "The ground state's band edges weren't searched for again with spin–orbit coupling, so its gap with that may be too wide."]}}